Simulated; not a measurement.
{"material": "amorphous B₀.₇Si₀.₃O₁.₆₅ on 4H-SiC", "family": "amorphous insulators on GaN and silicon carbide", "design": {"channel": "4H-SiC", "host": "B", "guest": "Si", "share": 0.3, "nitrogen": 0}, "what": "one cell of amorphous B₀.₇Si₀.₃O₁.₆₅", "formula": "B32O76Si14", "method": "Quenched from the melt with the learned potential PET-MAD, which also gave the vibrations, and relaxed with its cell in r²SCAN (our DFT code). The gap with vibrations is from one snapshot, so its difference from the gap at rest is noisy. A gap is at Γ. It passes over one filled level for every 20 anions, and up to as many empty ones that are spread over fewer than ten atoms. The optical permittivity is from r²SCAN in VASP.", "check_against_measurements": {"summary": "Barriers for holes were compared with 18 photoemission values from three groups, mostly of simple oxides on GaN. A change of insulator within one group's values was 0.63 eV off, against 1.03 eV for predicting no change, but among the metal oxides alone it was hardly better than predicting no change. Barriers for electrons failed the same check (1.6 eV off, no better than no change), and oxynitrides, the interface's own dipole and the other properties are unchecked.", "properties": {"barrier for holes": {"bar": "missed, with an error in a change of 0.63 eV, where 0.5 was allowed and predicting no change gives 1.03", "least_change_taken_as_resolved": "0.65 eV"}}, "failed": {"barrier for electrons": "an error in a change of 1.63 eV, against a bar of 0.50 and 1.60 for predicting no change"}}, "known_limit": "Against 12 measured cases on GaN and SiC, ten of this method's conduction edges were within about 0.8 eV, as often high as low. MgO's was about 3 eV too low, and that of an oxide of Al and Ti 1.5 eV too high. So a change in the barrier for electrons between insulators was no better than predicting none.", "caveats": ["By our own rule, a cell is partly crystallised if its cations' strongest Bragg peak is over half a perfect crystal's. Glassy ones have 0.15 to 0.4 of it, and some lie between.", "The hybrid's gaps of these glasses can miss those of real films by about 2 eV either way. Silica's is 9.9 eV against a measured 8.9 (Afanas'ev and Stesmans, 2000), and MgO's barriers on GaN are 2.3 eV for holes and 0.1 for electrons, against a measured 1.2 and 2.8 (Supardan and colleagues, 2019)."], "quench_ps": 13.8, "partly_crystallised": false, "density_g_cm3": 1.892, "optical_permittivity_zz": 2.068, "gap_ev": {"r2scan": 6.3, "hse06": 7.41, "dielectric_dependent_pbe0": 10.59, "dielectric_dependent_pbe0_with_vibrations": 10.271}, "cations": {"B": {"anions_around": 3.0, "median_bond_angstrom": 1.366}, "Si": {"anions_around": 4.0, "median_bond_angstrom": 1.618}}, "largest_force_left_ev_angstrom": 0.068, "structure_from_learned_potential": {"lattice_angstrom": [[12.027, 0.0, 0.0], [0.0, 12.027, 0.0], [0.0, 0.0, 12.027]], "sites_fractional": [["O", 0.9444, 0.2887, 0.633], ["O", 0.5253, 0.3612, 0.496], ["O", 0.2175, 0.3234, 0.6806], ["O", 0.1598, 0.7983, 0.8564], ["O", 0.9355, 0.4284, 0.8028], ["O", 0.5115, 0.6538, 0.2643], ["O", 0.6877, 0.566, 0.2841], ["Si", 0.1665, 0.8048, 0.202], ["O", 0.5727, 0.8826, 0.9144], ["O", 0.866, 0.152, 0.987], ["O", 0.0362, 0.8281, 0.2242], ["O", 0.7038, 0.9095, 0.7657], ["O", 0.6045, 0.5516, 0.8222], ["O", 0.3216, 0.1651, 0.6501], ["B", 0.2931, 0.9196, 0.5625], ["O", 0.1634, 0.7086, 0.4785], ["B", 0.6656, 0.0565, 0.1651], ["B", 0.2724, 0.4302, 0.4425], ["O", 0.1903, 0.7966, 0.0718], ["Si", 0.9606, 0.4173, 0.6696], ["O", 0.0777, 0.2023, 0.5166], ["Si", 0.5455, 0.7826, 0.2353], ["Si", 0.2445, 0.4952, 0.9356], ["B", 0.7694, 0.5528, 0.3578], ["B", 0.7756, 0.2216, 0.9814], ["O", 0.8862, 0.4986, 0.5943], ["B", 0.6464, 0.3167, 0.8478], ["O", 0.9608, 0.3973, 0.9967], ["O", 0.1125, 0.1807, 0.3058], ["B", 0.0058, 0.1976, 0.6036], ["B", 0.9295, 0.6925, 0.9288], ["B", 0.0773, 0.0718, 0.3128], ["O", 0.3604, 0.9749, 0.6347], ["O", 0.1488, 0.4559, 0.0222], ["Si", 0.9941, 0.4688, 0.3003], ["Si", 0.422, 0.3162, 0.9013], ["B", 0.1393, 0.0686, 0.8896], ["O", 0.6999, 0.3514, 0.3684], ["O", 0.9888, 0.0969, 0.6544], ["O", 0.0114, 0.9171, 0.731], ["Si", 0.1172, 0.2684, 0.4071], ["O", 0.7835, 0.5958, 0.4572], ["B", 0.7799, 0.9249, 0.0441], ["O", 0.7518, 0.8085, 0.5878], ["Si", 0.6122, 0.4849, 0.709], ["O", 0.4914, 0.4831, 0.6478], ["B", 0.1536, 0.7586, 0.5798], ["O", 0.383, 0.2002, 0.9582], ["O", 0.8446, 0.8828, 0.3159], ["O", 0.5551, 0.3277, 0.9144], ["B", 0.3118, 0.2649, 0.7023], ["B", 0.3533, 0.067, 0.6997], ["O", 0.6693, 0.9439, 0.3791], ["B", 0.5299, 0.128, 0.2976], ["B", 0.044, 0.439, 0.0616], ["O", 0.3628, 0.8209, 0.9429], ["O", 0.6807, 0.7955, 0.2483], ["O", 0.951, 0.7344, 0.8309], ["O", 0.2433, 0.8989, 0.2625], ["B", 0.2264, 0.9423, 0.3667], ["O", 0.4974, 0.8116, 0.1153], ["O", 0.7512, 0.1146, 0.2203], ["B", 0.7325, 0.8709, 0.3174], ["B", 0.7929, 0.3614, 0.3074], ["O", 0.6531, 0.3608, 0.7434], ["O", 0.2024, 0.4769, 0.8087], ["O", 0.3926, 0.306, 0.7699], ["O", 0.2239, 0.5143, 0.3853], ["B", 0.7751, 0.2144, 0.1781], ["B", 0.6802, 0.8492, 0.8717], ["O", 0.3522, 0.4572, 0.518], ["O", 0.5197, 0.2413, 0.3063], ["O", 0.5253, 0.6727, 0.9496], ["O", 0.2179, 0.8476, 0.6097], ["O", 0.0872, 0.4597, 0.6509], ["Si", 0.4917, 0.8008, 0.9798], ["O", 0.851, 0.4659, 0.3191], ["O", 0.878, 0.9222, 0.1026], ["B", 0.9619, 0.3598, 0.8888], ["O", 0.6873, 0.9815, 0.0869], ["Si", 0.2447, 0.7595, 0.9549], ["O", 0.8391, 0.2892, 0.2381], ["O", 0.4937, 0.8677, 0.3272], ["Si", 0.0563, 0.796, 0.7704], ["O", 0.2349, 0.0775, 0.9477], ["O", 0.1398, 0.0588, 0.7762], ["O", 0.7724, 0.8716, 0.948], ["Si", 0.9354, 0.9167, 0.2224], ["O", 0.0258, 0.5871, 0.352], ["B", 0.572, 0.5627, 0.2851], ["O", 0.5216, 0.4621, 0.3033], ["O", 0.3556, 0.4207, 0.9551], ["B", 0.3351, 0.1122, 0.9043], ["O", 0.264, 0.626, 0.9521], ["B", 0.0459, 0.0238, 0.7184], ["O", 0.5594, 0.0808, 0.1966], ["O", 0.0391, 0.0746, 0.9452], ["O", 0.9922, 0.2511, 0.8698], ["O", 0.1975, 0.6879, 0.2621], ["O", 0.512, 0.0588, 0.3847], ["O", 0.0297, 0.3675, 0.3787], ["O", 0.6948, 0.5398, 0.619], ["O", 0.7287, 0.2515, 0.0803], ["B", 0.6069, 0.6547, 0.8717], ["B", 0.9656, 0.1591, 0.9335], ["B", 0.4564, 0.4328, 0.5538], ["B", 0.1734, 0.4218, 0.7154], ["O", 0.0237, 0.453, 0.1734], ["B", 0.7294, 0.8559, 0.6758], ["O", 0.2394, 0.3226, 0.4259], ["O", 0.3792, 0.0658, 0.8105], ["Si", 0.1542, 0.6278, 0.3728], ["O", 0.1322, 0.003, 0.3866], ["O", 0.9222, 0.6444, 0.0181], ["O", 0.9904, 0.0385, 0.2503], ["Si", 0.563, 0.3507, 0.3682], ["B", 0.5564, 0.9531, 0.3669], ["O", 0.7386, 0.259, 0.8823], ["O", 0.0806, 0.7228, 0.6586], ["B", 0.7898, 0.5459, 0.5618], ["O", 0.6841, 0.7295, 0.8433], ["O", 0.3016, 0.9285, 0.4501]]}, "structure_after_r2scan": {"lattice_angstrom": [[11.864, 0.727, -0.032], [0.727, 12.09, -0.042], [-0.032, -0.042, 12.005]], "sites_fractional": [["O", 0.9311, 0.2882, 0.6496], ["O", 0.514, 0.3836, 0.4944], ["O", 0.1977, 0.295, 0.699], ["O", 0.18, 0.7788, 0.8514], ["O", 0.922, 0.4345, 0.8143], ["O", 0.4963, 0.7159, 0.293], ["O", 0.6707, 0.5993, 0.2957], ["Si", 0.1689, 0.7761, 0.1943], ["O", 0.5729, 0.8728, 0.9127], ["O", 0.8862, 0.1668, 0.9882], ["O", 0.0364, 0.8219, 0.2089], ["O", 0.7099, 0.8403, 0.7676], ["O", 0.5644, 0.5615, 0.8212], ["O", 0.3143, 0.1377, 0.6407], ["B", 0.3004, 0.8868, 0.5501], ["O", 0.1737, 0.6912, 0.476], ["B", 0.6561, 0.1065, 0.153], ["B", 0.2559, 0.4004, 0.4577], ["O", 0.2042, 0.7619, 0.0664], ["Si", 0.9364, 0.4191, 0.6782], ["O", 0.0581, 0.191, 0.5197], ["Si", 0.538, 0.8278, 0.2411], ["Si", 0.2416, 0.4705, 0.9363], ["B", 0.7543, 0.5812, 0.3725], ["B", 0.789, 0.2371, 0.9676], ["O", 0.8493, 0.4975, 0.6077], ["B", 0.6562, 0.3186, 0.8247], ["O", 0.9655, 0.4141, 0.0061], ["O", 0.1021, 0.1725, 0.3097], ["B", 0.9956, 0.1946, 0.615], ["B", 0.962, 0.6917, 0.937], ["B", 0.0805, 0.0639, 0.3088], ["O", 0.3677, 0.9468, 0.611], ["O", 0.1543, 0.4582, 0.0375], ["Si", 0.9842, 0.4739, 0.3113], ["Si", 0.4323, 0.2834, 0.8785], ["B", 0.1646, 0.0601, 0.8845], ["O", 0.6867, 0.3831, 0.362], ["O", 0.9906, 0.0957, 0.6698], ["O", 0.0191, 0.9123, 0.738], ["Si", 0.1012, 0.2558, 0.4151], ["O", 0.7671, 0.6241, 0.4691], ["B", 0.7739, 0.9583, 0.0388], ["O", 0.7859, 0.692, 0.6508], ["Si", 0.5889, 0.4989, 0.7013], ["O", 0.4607, 0.4834, 0.6595], ["B", 0.1639, 0.7432, 0.5767], ["O", 0.4291, 0.16, 0.9295], ["O", 0.8435, 0.9011, 0.308], ["O", 0.5597, 0.3134, 0.8839], ["B", 0.3028, 0.2373, 0.6961], ["B", 0.3587, 0.0362, 0.6813], ["O", 0.6649, 0.9895, 0.3658], ["B", 0.5164, 0.1926, 0.2814], ["B", 0.0469, 0.4481, 0.0739], ["O", 0.3826, 0.7787, 0.9398], ["O", 0.6758, 0.8268, 0.2518], ["O", 0.9698, 0.7332, 0.8379], ["O", 0.2478, 0.8613, 0.2513], ["B", 0.2353, 0.9098, 0.3545], ["O", 0.4985, 0.8338, 0.1136], ["O", 0.7411, 0.1565, 0.2077], ["B", 0.7288, 0.9036, 0.3102], ["B", 0.78, 0.3925, 0.3027], ["O", 0.6599, 0.3783, 0.7302], ["O", 0.1786, 0.4586, 0.8174], ["O", 0.3929, 0.2755, 0.7491], ["O", 0.2251, 0.4863, 0.3868], ["B", 0.7681, 0.2513, 0.1631], ["B", 0.6809, 0.8751, 0.8736], ["O", 0.3211, 0.4183, 0.5486], ["O", 0.5018, 0.306, 0.2878], ["O", 0.5857, 0.6688, 0.9814], ["O", 0.2251, 0.8288, 0.6049], ["O", 0.0664, 0.446, 0.6564], ["Si", 0.5089, 0.7888, 0.9871], ["O", 0.839, 0.4875, 0.3258], ["O", 0.8726, 0.9393, 0.0964], ["B", 0.9669, 0.372, 0.8999], ["O", 0.6794, 0.0248, 0.0767], ["Si", 0.2642, 0.7265, 0.9496], ["O", 0.8256, 0.324, 0.2234], ["O", 0.4849, 0.9393, 0.3082], ["Si", 0.0705, 0.7872, 0.7706], ["O", 0.2652, 0.0722, 0.9345], ["O", 0.1568, 0.0339, 0.7746], ["O", 0.7667, 0.9082, 0.9378], ["Si", 0.9362, 0.9237, 0.2151], ["O", 0.0212, 0.5851, 0.3666], ["B", 0.5545, 0.6139, 0.3068], ["O", 0.5001, 0.5228, 0.3265], ["O", 0.3489, 0.3752, 0.9466], ["B", 0.3665, 0.0837, 0.8834], ["O", 0.2835, 0.5924, 0.9405], ["B", 0.0546, 0.0144, 0.7253], ["O", 0.5472, 0.1406, 0.1808], ["O", 0.0667, 0.0779, 0.9464], ["O", 0.0145, 0.2626, 0.8847], ["O", 0.1911, 0.6588, 0.2593], ["O", 0.5045, 0.1247, 0.3693], ["O", 0.0142, 0.3654, 0.3857], ["O", 0.6511, 0.5642, 0.6111], ["O", 0.7307, 0.2818, 0.058], ["B", 0.627, 0.6285, 0.8797], ["B", 0.9895, 0.1696, 0.9393], ["B", 0.4321, 0.4291, 0.5673], ["B", 0.1523, 0.4016, 0.7247], ["O", 0.0233, 0.4594, 0.1858], ["B", 0.7416, 0.7291, 0.7475], ["O", 0.2232, 0.2979, 0.4401], ["O", 0.3986, 0.0263, 0.7883], ["Si", 0.154, 0.608, 0.3748], ["O", 0.147, 0.9903, 0.3753], ["O", 0.9614, 0.6517, 0.03], ["O", 0.9931, 0.0357, 0.2457], ["Si", 0.5486, 0.3983, 0.3676], ["B", 0.5498, 0.015, 0.3505], ["O", 0.7564, 0.262, 0.8622], ["O", 0.0932, 0.7135, 0.6574], ["B", 0.7655, 0.5932, 0.5904], ["O", 0.7251, 0.6589, 0.8376], ["O", 0.3097, 0.8779, 0.4373]]}, "run_times": ["r²SCAN and HSE06 on the channel's crystal in our DFT code (8 atoms): 8 s on 16 vCPUs (Intel Xeon).", "melt, quench and vibrations of the glass with PET-MAD, 6 runs (122 atoms): 3,796 to 4,009 s each on 4 vCPUs (AMD EPYC).", "r²SCAN relaxation of the glass in our DFT code, 6 runs (122 atoms): 417 to 1,192 s each on 16 vCPUs (AMD EPYC, Intel Xeon).", "levels of the glass in our DFT code, once with HSE06 and twice with dielectric-dependent PBE0, 6 runs (122 atoms): 204 to 392 s each on 16 vCPUs (AMD EPYC).", "melt and quench of the insulator on the channel with PET-MAD, 10 runs (294 atoms): 834 to 2,207 s each on 16 vCPUs (AMD EPYC, Intel Xeon).", "r²SCAN relaxation of the stack in our DFT code, 10 runs (390 atoms): 211 to 672 s each on 16 vCPUs (AMD EPYC, Intel Xeon)."]}